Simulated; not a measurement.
{"material": "amorphous Al₀.₉Ta₀.₁O₁.₆ on InP", "family": "amorphous insulators on silicon, germanium and other cubic channels", "design": {"channel": "InP", "host": "Al", "guest": "Ta", "share": 0.1, "nitrogen": 0}, "what": "one periodic stack of amorphous Al₀.₉Ta₀.₁O₁.₆ and InP(001), with two interfaces", "formula": "Al58In48Ta6O114P40", "method": "A stack is periodic, with two abrupt interfaces on InP(001), and has no native oxide, interlayer, hydrogen or fixed charge. Both of the channel's faces end in In. The insulator has just enough extra anions to take the electrons of the faces' cut bonds. The insulator was melted and quenched between the faces by the learned potential PET-MAD, with every mass set to 25 u, under restraints that keep the channel whole, its back bonds free of anions, the anions apart and the film unpolarised. Then r²SCAN relaxed it for up to about eight steps at one k-point, with the channel's inner planes held, and lined up the two sides by the potentials at their atoms. The insulator's edges are medians over 6 cells of the glass alone, which PET-MAD quenched and r²SCAN relaxed. They are from PBE0 with 1/ε∞ of exact exchange, in one snapshot of PET-MAD's zero-point and 300 K vibrations. The channel's edges are HSE06's at r²SCAN's lattice, with the valence edge raised as spin–orbit coupling raises r²SCAN's. The code is our DFT code, but for the channel's lattice and spin–orbit shift and the glass's ε∞, which are VASP's.", "check_against_measurements": {"summary": "This method failed its check, against internal photoemission from one group on 12 channels and photoemission from seven groups on silicon. Between channels, a change in the insulator's conduction edge over the channel's valence edge was 0.68 eV off (root mean square), where 0.5 was allowed and predicting no change gives 0.70. A change of insulator was 0.69 eV off for electrons, against 0.64, and 0.87 for holes, against 0.92. Without silica, both were about twice as far off as predicting no change. Against internal photoemission, the conduction edges of insulators other than silica lay 0.5 eV too low on silicon, on average, and 0.5 eV too high on germanium. Barriers for holes were 0.7 eV too high on average, and Al₂O₃'s and HfO₂'s on silicon 0.9 to 2.3 eV too high. Nine of the alloy channels weren't compared, SiGe among them. The channel's gap, which the barrier for electrons subtracts, is unchecked, as are the density, the permittivity and the bonds.", "properties": {}}, "caveats": ["The potential feels no long-range field, and it sets where the ions near the interface end up, and so the interface's dipole. Melting eight pairs again in r²SCAN moved their mean barriers by up to 0.7 eV, and the standard errors leave that out.", "A stack has a gap if r²SCAN gives it over 0.3 eV at its one k-point. The others are averaged in, and the mean is unsound if they are the majority.", "By our own rule, a cell is partly crystallised if its cations' strongest Bragg peak is over half a perfect crystal's. Glassy ones have 0.15 to 0.4 of it, and some lie between.", "The hybrid's gaps of these glasses can miss those of real films by about 2 eV either way. Silica's is 9.9 eV against a measured 8.9 (Afanas'ev and Stesmans, 2000)."], "against_photoemission": "This very pair wasn't compared. In the check's Al₂O₃ on InP, the insulator's conduction edge over the channel's valence edge is within 0.1 eV of one group's measured value, and the barrier for holes is 1.08 eV above what follows from that group's gap of the insulator. This design may miss by another amount.", "this_stack": {"electron_barrier_ev": 2.239, "hole_barrier_ev": 3.588, "r2scan_gap_at_one_k_point_ev": 1.591}, "mean_of_all_stacks": {"electron_barrier_ev": 2.819, "hole_barrier_ev": 3.008, "percent_with_a_gap": 100.0}, "partly_crystallised": false, "strongest_bragg_peak_of_the_cations": 0.174, "mean_atom_of_the_channel_faces": {"bonds_to_insulator_anions": 2.312, "bonds_to_insulator_cations": 0.562, "bonds_along_the_face": 0.0, "share_with_under_four_bonds": 0.0}, "largest_force_left_ev_angstrom": 0.197, "quench_ps": 13.8, "structure_from_learned_potential": {"lattice_angstrom": [[11.81, 0.0, 0.0], [0.0, 11.81, 0.0], [0.0, 0.0, 32.796]], "sites_fractional": [["In", 0.9737, 0.9832, 0.4489], ["In", 0.2571, 0.2354, 0.4427], ["In", 0.0038, 0.4613, 0.4667], ["In", 0.2843, 0.7934, 0.4559], ["In", 0.5218, 0.0122, 0.444], ["In", 0.7438, 0.2506, 0.4497], ["In", 0.4692, 0.479, 0.4573], ["In", 0.7622, 0.7613, 0.4475], ["P", 0.1214, 0.3689, 0.4066], ["P", 0.3832, 0.1197, 0.3994], ["P", 0.1265, 0.8745, 0.4094], ["P", 0.3725, 0.6298, 0.4117], ["P", 0.6183, 0.3836, 0.409], ["P", 0.8722, 0.1259, 0.4038], ["P", 0.6315, 0.8759, 0.4008], ["P", 0.887, 0.6132, 0.4121], ["In", 0.9997, 0.2493, 0.3603], ["In", 0.2454, 0.996, 0.3597], ["In", 0.9993, 0.7419, 0.3636], ["In", 0.2471, 0.5014, 0.3633], ["In", 0.5055, 0.2574, 0.3595], ["In", 0.7524, 0.0031, 0.3583], ["In", 0.5001, 0.7461, 0.3617], ["In", 0.7538, 0.5073, 0.3637], ["P", 0.125, 0.125, 0.3151], ["P", 0.375, 0.375, 0.3151], ["P", 0.125, 0.625, 0.3151], ["P", 0.375, 0.875, 0.3151], ["P", 0.625, 0.125, 0.3151], ["P", 0.875, 0.375, 0.3151], ["P", 0.625, 0.625, 0.3151], ["P", 0.875, 0.875, 0.3151], ["In", 0.0, 0.0, 0.2701], ["In", 0.25, 0.25, 0.2701], ["In", 0.0, 0.5, 0.2701], ["In", 0.25, 0.75, 0.2701], ["In", 0.5, 0.0, 0.2701], ["In", 0.75, 0.25, 0.2701], ["In", 0.5, 0.5, 0.2701], ["In", 0.75, 0.75, 0.2701], ["P", 0.125, 0.375, 0.2251], ["P", 0.375, 0.125, 0.2251], ["P", 0.125, 0.875, 0.2251], ["P", 0.375, 0.625, 0.2251], ["P", 0.625, 0.375, 0.2251], ["P", 0.875, 0.125, 0.2251], ["P", 0.625, 0.875, 0.2251], ["P", 0.875, 0.625, 0.2251], ["In", 0.0, 0.25, 0.1801], ["In", 0.25, 0.0, 0.1801], ["In", 0.0, 0.75, 0.1801], ["In", 0.25, 0.5, 0.1801], ["In", 0.5, 0.25, 0.1801], ["In", 0.75, 0.0, 0.1801], ["In", 0.5, 0.75, 0.1801], ["In", 0.75, 0.5, 0.1801], ["P", 0.125, 0.125, 0.135], ["P", 0.375, 0.375, 0.135], ["P", 0.125, 0.625, 0.135], ["P", 0.375, 0.875, 0.135], ["P", 0.625, 0.125, 0.135], ["P", 0.875, 0.375, 0.135], ["P", 0.625, 0.625, 0.135], ["P", 0.875, 0.875, 0.135], ["In", 0.9924, 0.0083, 0.0926], ["In", 0.2529, 0.2528, 0.09], ["In", 0.9964, 0.5051, 0.0923], ["In", 0.2468, 0.7524, 0.0893], ["In", 0.4948, 0.0103, 0.0899], ["In", 0.7442, 0.2546, 0.0909], ["In", 0.4857, 0.5167, 0.0907], ["In", 0.7394, 0.7608, 0.0893], ["P", 0.1376, 0.3969, 0.0489], ["P", 0.3772, 0.1376, 0.0409], ["P", 0.1128, 0.8813, 0.0496], ["P", 0.3745, 0.6422, 0.0409], ["P", 0.6045, 0.379, 0.0504], ["P", 0.8803, 0.1403, 0.0478], ["P", 0.6202, 0.895, 0.0435], ["P", 0.8753, 0.6335, 0.0483], ["In", 0.0295, 0.26, 0.0092], ["In", 0.2296, 0.0112, 0.0072], ["In", 0.9966, 0.7586, 0.0022], ["In", 0.2397, 0.5176, 0.9952], ["In", 0.5096, 0.2616, 0.994], ["In", 0.7648, 0.009, 0.9999], ["In", 0.4594, 0.8097, 0.9995], ["In", 0.7391, 0.5032, 0.0154], ["Al", 0.0678, 0.5009, 0.7789], ["O", 0.8498, 0.8872, 0.4814], ["O", 0.4376, 0.179, 0.6372], ["Al", 0.6538, 0.445, 0.634], ["O", 0.4073, 0.8154, 0.7594], ["O", 0.2484, 0.0065, 0.8815], ["O", 0.3908, 0.0364, 0.7151], ["O", 0.1089, 0.6978, 0.7135], ["O", 0.799, 0.3819, 0.9721], ["O", 0.2028, 0.6885, 0.8903], ["O", 0.963, 0.85, 0.725], ["O", 0.6776, 0.9521, 0.5403], ["Al", 0.1509, 0.9269, 0.7747], ["O", 0.3241, 0.9658, 0.6323], ["O", 0.9016, 0.3371, 0.7212], ["O", 0.3093, 0.4923, 0.5378], ["O", 0.1582, 0.6086, 0.5796], ["O", 0.6634, 0.1659, 0.9823], ["Al", 0.9344, 0.9153, 0.6232], ["O", 0.3286, 0.7465, 0.6004], ["Al", 0.5798, 0.8589, 0.5633], ["Al", 0.0648, 0.1316, 0.6782], ["O", 0.3315, 0.914, 0.9689], ["O", 0.6239, 0.6881, 0.4723], ["O", 0.7989, 0.0423, 0.7281], ["O", 0.7569, 0.6557, 0.735], ["Al", 0.8996, 0.8867, 0.826], ["O", 0.9871, 0.1257, 0.8764], ["O", 0.4097, 0.8223, 0.8981], ["Al", 0.5245, 0.3608, 0.7208], ["Al", 0.0465, 0.4066, 0.9141], ["Al", 0.2746, 0.0784, 0.8361], ["O", 0.3569, 0.3465, 0.4779], ["O", 0.6749, 0.3767, 0.8238], ["Al", 0.6557, 0.1042, 0.5269], ["Al", 0.4232, 0.9687, 0.7663], ["O", 0.8655, 0.1202, 0.954], ["O", 0.537, 0.5041, 0.5182], ["Al", 0.5578, 0.8648, 0.9021], ["Al", 0.9854, 0.2605, 0.7567], ["O", 0.2006, 0.0961, 0.6635], ["Al", 0.4279, 0.4359, 0.923], ["Al", 0.2717, 0.6091, 0.611], ["O", 0.1233, 0.127, 0.9791], ["Al", 0.3767, 0.7204, 0.7182], ["Al", 0.6406, 0.6352, 0.5201], ["Al", 0.4826, 0.1164, 0.6812], ["O", 0.1119, 0.0994, 0.5843], ["O", 0.7406, 0.5884, 0.8135], ["O", 0.2832, 0.3802, 0.8014], ["O", 0.1335, 0.5614, 0.8194], ["O", 0.0253, 0.9711, 0.8061], ["O", 0.352, 0.6146, 0.759], ["Ta", 0.2559, 0.3329, 0.5293], ["Al", 0.651, 0.8985, 0.659], ["O", 0.1361, 0.7819, 0.7922], ["O", 0.3985, 0.5223, 0.6126], ["Al", 0.1921, 0.6875, 0.8322], ["O", 0.0228, 0.2538, 0.6461], ["O", 0.608, 0.0311, 0.6791], ["Al", 0.401, 0.3169, 0.8264], ["O", 0.643, 0.1138, 0.4711], ["O", 0.4974, 0.3204, 0.7837], ["O", 0.4691, 0.6234, 0.692], ["O", 0.9391, 0.2854, 0.5685], ["O", 0.8899, 0.8647, 0.8765], ["O", 0.7075, 0.2967, 0.5201], ["O", 0.5817, 0.9851, 0.7597], ["O", 0.4518, 0.3908, 0.8703], ["O", 0.4681, 0.9947, 0.8189], ["O", 0.9053, 0.7642, 0.7962], ["Al", 0.1905, 0.5952, 0.528], ["Al", 0.026, 0.1103, 0.8267], ["O", 0.811, 0.1132, 0.5246], ["O", 0.9884, 0.7238, 0.9382], ["O", 0.754, 0.5438, 0.529], ["Al", 0.6003, 0.6459, 0.9285], ["O", 0.5932, 0.1966, 0.8523], ["O", 0.5467, 0.3431, 0.936], ["O", 0.347, 0.8189, 0.6805], ["O", 0.6006, 0.4335, 0.5855], ["O", 0.6227, 0.9555, 0.8658], ["O", 0.3425, 0.6966, 0.8353], ["O", 0.2312, 0.9411, 0.5386], ["Al", 0.8328, 0.6451, 0.7787], ["O", 0.4487, 0.5901, 0.9175], ["O", 0.1704, 0.9222, 0.7194], ["O", 0.7836, 0.3765, 0.645], ["Al", 0.6311, 0.492, 0.793], ["O", 0.1302, 0.3552, 0.8755], ["Al", 0.8762, 0.9498, 0.6986], ["O", 0.582, 0.7833, 0.8064], ["O", 0.2581, 0.5693, 0.6648], ["Al", 0.1309, 0.5628, 0.692], ["Al", 0.0806, 0.8289, 0.6899], ["O", 0.1621, 0.4847, 0.7371], ["O", 0.3379, 0.1035, 0.5719], ["O", 0.3585, 0.4072, 0.9683], ["O", 0.3798, 0.1797, 0.8458], ["O", 0.9626, 0.5898, 0.7615], ["O", 0.922, 0.172, 0.7945], ["Al", 0.452, 0.4727, 0.5642], ["O", 0.4229, 0.3244, 0.5606], ["Al", 0.1368, 0.0563, 0.5312], ["O", 0.0928, 0.5926, 0.4896], ["O", 0.9224, 0.484, 0.9068], ["O", 0.1235, 0.3721, 0.5077], ["Ta", 0.6264, 0.347, 0.883], ["Al", 0.3445, 0.9503, 0.9157], ["O", 0.672, 0.4984, 0.8937], ["O", 0.434, 0.892, 0.554], ["Ta", 0.0132, 0.1138, 0.9317], ["Al", 0.0191, 0.7353, 0.7586], ["Al", 0.6173, 0.2513, 0.8031], ["Al", 0.5091, 0.0725, 0.8633], ["Al", 0.4075, 0.498, 0.6674], ["Al", 0.1161, 0.6498, 0.9335], ["O", 0.2732, 0.9961, 0.7899], ["O", 0.8991, 0.9245, 0.5745], ["O", 0.475, 0.0223, 0.913], ["Al", 0.1553, 0.326, 0.8266], ["O", 0.3823, 0.9415, 0.4763], ["Al", 0.4061, 0.8437, 0.6296], ["Al", 0.2436, 0.0779, 0.6115], ["Ta", 0.6375, 0.6341, 0.6991], ["O", 0.7094, 0.5867, 0.9595], ["O", 0.9654, 0.0268, 0.6651], ["O", 0.3811, 0.4129, 0.7156], ["O", 0.6291, 0.7271, 0.8846], ["O", 0.0442, 0.3591, 0.791], ["Al", 0.7941, 0.4845, 0.9292], ["O", 0.5963, 0.7165, 0.5597], ["O", 0.8017, 0.8946, 0.6563], ["Al", 0.2823, 0.9709, 0.6855], ["Al", 0.6706, 0.4287, 0.5372], ["O", 0.7514, 0.279, 0.905], ["Al", 0.0614, 0.2432, 0.5901], ["O", 0.0357, 0.9596, 0.9361], ["O", 0.6318, 0.1617, 0.5809], ["O", 0.6188, 0.788, 0.693], ["O", 0.195, 0.3036, 0.5829], ["O", 0.5691, 0.7848, 0.951], ["O", 0.5408, 0.4145, 0.668], ["Al", 0.7709, 0.2399, 0.9562], ["Al", 0.9286, 0.8565, 0.9261], ["O", 0.1327, 0.5032, 0.9412], ["Al", 0.617, 0.9306, 0.811], ["O", 0.8545, 0.8726, 0.9739], ["Ta", 0.9253, 0.3711, 0.6671], ["Ta", 0.479, 0.1869, 0.5808], ["O", 0.5277, 0.5816, 0.8148], ["O", 0.553, 0.8733, 0.6198], ["Al", 0.3565, 0.6891, 0.8891], ["Al", 0.6351, 0.6736, 0.8363], ["O", 0.0627, 0.1696, 0.7282], ["Al", 0.3025, 0.4717, 0.7561], ["O", 0.7788, 0.9634, 0.8077], ["O", 0.0481, 0.8334, 0.6402], ["O", 0.2765, 0.718, 0.5142], ["O", 0.231, 0.1621, 0.5062], ["Al", 0.305, 0.8148, 0.5523], ["Al", 0.8571, 0.2556, 0.5267], ["Al", 0.4413, 0.7018, 0.7952], ["O", 0.0117, 0.5009, 0.6687], ["O", 0.1586, 0.1734, 0.8218], ["O", 0.6944, 0.5819, 0.6515], ["O", 0.5555, 0.212, 0.7143], ["O", 0.614, 0.4782, 0.7402], ["Al", 0.6483, 0.0881, 0.7284], ["O", 0.0141, 0.2851, 0.9456], ["O", 0.8947, 0.3214, 0.4795], ["Al", 0.8413, 0.9654, 0.5289], ["O", 0.4954, 0.103, 0.5275], ["Al", 0.3726, 0.0122, 0.5258], ["Al", 0.8138, 0.0821, 0.7795], ["O", 0.1654, 0.6821, 0.9837], ["O", 0.0128, 0.0307, 0.5068], ["O", 0.7004, 0.1737, 0.7723]]}, "structure_after_r2scan": {"lattice_angstrom": [[11.81, 0.0, 0.0], [0.0, 11.81, 0.0], [0.0, 0.0, 32.796]], "sites_fractional": [["In", 0.9817, 0.9768, 0.4436], ["In", 0.2505, 0.2346, 0.4417], ["In", 0.9826, 0.4572, 0.4663], ["In", 0.2748, 0.7731, 0.4545], ["In", 0.5188, 0.0033, 0.4426], ["In", 0.7431, 0.236, 0.4507], ["In", 0.4727, 0.469, 0.4558], ["In", 0.7627, 0.7568, 0.4468], ["P", 0.1148, 0.369, 0.4075], ["P", 0.381, 0.1182, 0.4001], ["P", 0.1299, 0.8656, 0.4064], ["P", 0.3735, 0.6196, 0.4105], ["P", 0.6214, 0.3734, 0.4091], ["P", 0.8735, 0.1215, 0.4027], ["P", 0.6316, 0.8695, 0.4001], ["P", 0.8824, 0.6081, 0.4103], ["In", 0.999, 0.2486, 0.3598], ["In", 0.2459, 0.995, 0.3592], ["In", 0.9949, 0.7375, 0.3626], ["In", 0.2439, 0.4972, 0.3633], ["In", 0.5035, 0.2542, 0.3595], ["In", 0.75, 1.0, 0.3581], ["In", 0.4976, 0.7423, 0.3616], ["In", 0.7498, 0.5033, 0.3631], ["P", 0.125, 0.125, 0.3151], ["P", 0.375, 0.375, 0.3151], ["P", 0.125, 0.625, 0.3151], ["P", 0.375, 0.875, 0.3151], ["P", 0.625, 0.125, 0.3151], ["P", 0.875, 0.375, 0.3151], ["P", 0.625, 0.625, 0.3151], ["P", 0.875, 0.875, 0.3151], ["In", 0.0, 0.0, 0.2701], ["In", 0.25, 0.25, 0.2701], ["In", 0.0, 0.5, 0.2701], ["In", 0.25, 0.75, 0.2701], ["In", 0.5, 0.0, 0.2701], ["In", 0.75, 0.25, 0.2701], ["In", 0.5, 0.5, 0.2701], ["In", 0.75, 0.75, 0.2701], ["P", 0.125, 0.375, 0.2251], ["P", 0.375, 0.125, 0.2251], ["P", 0.125, 0.875, 0.2251], ["P", 0.375, 0.625, 0.2251], ["P", 0.625, 0.375, 0.2251], ["P", 0.875, 0.125, 0.2251], ["P", 0.625, 0.875, 0.2251], ["P", 0.875, 0.625, 0.2251], ["In", 0.0, 0.25, 0.1801], ["In", 0.25, 0.0, 0.1801], ["In", 0.0, 0.75, 0.1801], ["In", 0.25, 0.5, 0.1801], ["In", 0.5, 0.25, 0.1801], ["In", 0.75, 0.0, 0.1801], ["In", 0.5, 0.75, 0.1801], ["In", 0.75, 0.5, 0.1801], ["P", 0.125, 0.125, 0.135], ["P", 0.375, 0.375, 0.135], ["P", 0.125, 0.625, 0.135], ["P", 0.375, 0.875, 0.135], ["P", 0.625, 0.125, 0.135], ["P", 0.875, 0.375, 0.135], ["P", 0.625, 0.625, 0.135], ["P", 0.875, 0.875, 0.135], ["In", 0.9962, 0.004, 0.0919], ["In", 0.2538, 0.2507, 0.0896], ["In", 0.9983, 0.5021, 0.0911], ["In", 0.2498, 0.7479, 0.0888], ["In", 0.4978, 0.0063, 0.0895], ["In", 0.748, 0.2506, 0.0902], ["In", 0.4896, 0.5126, 0.0897], ["In", 0.7436, 0.7544, 0.0886], ["P", 0.1354, 0.3883, 0.0461], ["P", 0.3774, 0.1318, 0.0401], ["P", 0.1132, 0.8729, 0.0476], ["P", 0.3726, 0.6325, 0.0387], ["P", 0.6062, 0.3721, 0.0481], ["P", 0.8801, 0.1312, 0.0456], ["P", 0.6193, 0.8859, 0.0424], ["P", 0.8751, 0.6254, 0.0446], ["In", 0.0298, 0.2477, 0.0058], ["In", 0.2319, 0.0035, 0.006], ["In", 0.0014, 0.7483, 0.9987], ["In", 0.2402, 0.5033, 0.9915], ["In", 0.5113, 0.2507, 0.9927], ["In", 0.765, 0.9947, 0.9985], ["In", 0.4564, 0.803, 0.9989], ["In", 0.7412, 0.4912, 0.0104], ["Al", 0.0607, 0.4682, 0.7743], ["O", 0.8631, 0.8794, 0.4773], ["O", 0.4134, 0.133, 0.6305], ["Al", 0.6521, 0.4111, 0.6335], ["O", 0.4015, 0.7826, 0.7557], ["O", 0.2412, 0.9808, 0.8776], ["O", 0.3844, 0.9984, 0.7103], ["O", 0.1021, 0.6611, 0.7099], ["O", 0.7941, 0.3673, 0.9661], ["O", 0.1933, 0.6623, 0.8853], ["O", 0.9544, 0.8138, 0.7212], ["O", 0.6597, 0.9162, 0.5378], ["Al", 0.1432, 0.8969, 0.771], ["O", 0.3147, 0.927, 0.6275], ["O", 0.9009, 0.3012, 0.7177], ["O", 0.3247, 0.4798, 0.5423], ["O", 0.1452, 0.5707, 0.5763], ["O", 0.6614, 0.1521, 0.9805], ["Al", 0.931, 0.8825, 0.6203], ["O", 0.318, 0.7083, 0.5957], ["Al", 0.5711, 0.8197, 0.561], ["Al", 0.0633, 0.0942, 0.6761], ["O", 0.3286, 0.9035, 0.9667], ["O", 0.6287, 0.6698, 0.4698], ["O", 0.791, 0.0097, 0.7231], ["O", 0.7487, 0.6258, 0.7338], ["Al", 0.8934, 0.857, 0.8229], ["O", 0.9837, 0.1031, 0.8741], ["O", 0.3988, 0.7984, 0.8955], ["Al", 0.5158, 0.3268, 0.7191], ["Al", 0.0432, 0.3868, 0.9105], ["Al", 0.2672, 0.0492, 0.8316], ["O", 0.3537, 0.3419, 0.477], ["O", 0.6712, 0.3445, 0.8184], ["Al", 0.6602, 0.0612, 0.525], ["Al", 0.417, 0.9358, 0.7619], ["O", 0.8633, 0.1015, 0.9521], ["O", 0.5475, 0.4784, 0.5156], ["Al", 0.547, 0.8467, 0.8987], ["Al", 0.982, 0.2248, 0.7539], ["O", 0.2008, 0.0636, 0.6619], ["Al", 0.4265, 0.4131, 0.9189], ["Al", 0.2699, 0.564, 0.603], ["O", 0.1244, 0.1135, 0.975], ["Al", 0.3691, 0.6866, 0.7157], ["Al", 0.6495, 0.6106, 0.5164], ["Al", 0.4716, 0.0815, 0.6761], ["O", 0.1253, 0.0788, 0.5831], ["O", 0.7334, 0.5597, 0.8115], ["O", 0.2777, 0.3481, 0.798], ["O", 0.1317, 0.5322, 0.8128], ["O", 0.0188, 0.9407, 0.803], ["O", 0.3447, 0.5821, 0.756], ["Ta", 0.2589, 0.3303, 0.5299], ["Al", 0.6433, 0.8647, 0.6546], ["O", 0.1308, 0.7518, 0.7878], ["O", 0.4072, 0.4934, 0.6116], ["Al", 0.1865, 0.6579, 0.828], ["O", 0.0251, 0.219, 0.6446], ["O", 0.5992, 0.999, 0.6733], ["Al", 0.3969, 0.2872, 0.8229], ["O", 0.6491, 0.0928, 0.47], ["O", 0.4906, 0.2862, 0.7789], ["O", 0.4634, 0.5915, 0.6897], ["O", 0.9491, 0.2594, 0.5667], ["O", 0.8836, 0.8453, 0.8737], ["O", 0.7173, 0.2768, 0.5184], ["O", 0.5756, 0.95, 0.7544], ["O", 0.4478, 0.3619, 0.8665], ["O", 0.4623, 0.966, 0.8135], ["O", 0.9019, 0.7328, 0.794], ["Al", 0.1589, 0.5672, 0.5236], ["Al", 0.0181, 0.0795, 0.8245], ["O", 0.8145, 0.0874, 0.5241], ["O", 0.9822, 0.7052, 0.9349], ["O", 0.7649, 0.5193, 0.5226], ["Al", 0.5869, 0.636, 0.9283], ["O", 0.5874, 0.1674, 0.8475], ["O", 0.5455, 0.3224, 0.932], ["O", 0.3349, 0.7812, 0.6771], ["O", 0.6097, 0.4088, 0.5833], ["O", 0.6155, 0.928, 0.8605], ["O", 0.3367, 0.6689, 0.832], ["O", 0.228, 0.9137, 0.5304], ["Al", 0.8268, 0.6152, 0.7772], ["O", 0.4435, 0.5685, 0.9137], ["O", 0.1611, 0.8876, 0.7153], ["O", 0.7804, 0.3378, 0.6418], ["Al", 0.6269, 0.4627, 0.7903], ["O", 0.1248, 0.331, 0.8719], ["Al", 0.8693, 0.9151, 0.6948], ["O", 0.5755, 0.7509, 0.8033], ["O", 0.2517, 0.5281, 0.6583], ["Al", 0.1265, 0.528, 0.6869], ["Al", 0.0723, 0.7914, 0.6865], ["O", 0.1553, 0.4503, 0.7323], ["O", 0.3346, 0.0684, 0.5643], ["O", 0.3572, 0.3898, 0.9645], ["O", 0.3736, 0.1493, 0.8408], ["O", 0.9537, 0.5571, 0.7584], ["O", 0.9137, 0.1387, 0.7913], ["Al", 0.4652, 0.4495, 0.5635], ["O", 0.4286, 0.2985, 0.5575], ["Al", 0.1488, 0.0438, 0.5298], ["O", 0.0606, 0.5987, 0.4857], ["O", 0.9214, 0.4675, 0.9021], ["O", 0.1361, 0.4079, 0.5113], ["Ta", 0.6251, 0.3159, 0.8793], ["Al", 0.3358, 0.9278, 0.913], ["O", 0.6781, 0.4643, 0.8858], ["O", 0.4256, 0.8485, 0.5491], ["Ta", 0.0106, 0.095, 0.9297], ["Al", 0.0135, 0.7013, 0.7557], ["Al", 0.6125, 0.2205, 0.7985], ["Al", 0.5019, 0.045, 0.8577], ["Al", 0.4024, 0.4657, 0.6653], ["Al", 0.108, 0.6285, 0.9297], ["O", 0.2662, 0.9661, 0.7853], ["O", 0.9111, 0.9034, 0.5709], ["O", 0.469, 0.995, 0.9074], ["Al", 0.1498, 0.2953, 0.8235], ["O", 0.3809, 0.9185, 0.4709], ["Al", 0.3942, 0.8025, 0.6266], ["Al", 0.2609, 0.059, 0.6114], ["Ta", 0.6317, 0.6017, 0.6974], ["O", 0.6994, 0.5669, 0.953], ["O", 0.9631, 0.9907, 0.6621], ["O", 0.3739, 0.3812, 0.7127], ["O", 0.6163, 0.7028, 0.882], ["O", 0.0397, 0.3266, 0.7872], ["Al", 0.7905, 0.4685, 0.9233], ["O", 0.5974, 0.6787, 0.558], ["O", 0.795, 0.8636, 0.6512], ["Al", 0.274, 0.9329, 0.6816], ["Al", 0.6806, 0.4077, 0.5353], ["O", 0.746, 0.2429, 0.9012], ["Al", 0.0701, 0.2182, 0.59], ["O", 0.0297, 0.9403, 0.9342], ["O", 0.6266, 0.1302, 0.5767], ["O", 0.615, 0.7552, 0.689], ["O", 0.1998, 0.2878, 0.5824], ["O", 0.5607, 0.774, 0.9487], ["O", 0.5359, 0.3794, 0.6656], ["Al", 0.7694, 0.2221, 0.9536], ["Al", 0.9215, 0.838, 0.9236], ["O", 0.1294, 0.4828, 0.9379], ["Al", 0.6104, 0.8986, 0.8063], ["O", 0.8491, 0.856, 0.9714], ["Ta", 0.9229, 0.3353, 0.6637], ["Ta", 0.4749, 0.1544, 0.5741], ["O", 0.5212, 0.5501, 0.8115], ["O", 0.5407, 0.8349, 0.6168], ["Al", 0.3473, 0.6654, 0.8859], ["Al", 0.6262, 0.6422, 0.8348], ["O", 0.056, 0.129, 0.7264], ["Al", 0.2943, 0.4395, 0.7532], ["O", 0.7722, 0.9298, 0.8025], ["O", 0.0385, 0.7938, 0.6369], ["O", 0.2568, 0.6869, 0.5104], ["O", 0.2134, 0.1706, 0.5047], ["Al", 0.2894, 0.7815, 0.549], ["Al", 0.8627, 0.2311, 0.5259], ["Al", 0.4354, 0.6701, 0.7921], ["O", 0.0065, 0.4661, 0.6639], ["O", 0.1505, 0.1433, 0.8177], ["O", 0.6947, 0.5469, 0.6511], ["O", 0.5441, 0.1779, 0.7087], ["O", 0.6073, 0.4458, 0.7375], ["Al", 0.6396, 0.0546, 0.7233], ["O", 0.0077, 0.2677, 0.9422], ["O", 0.9041, 0.2997, 0.479], ["Al", 0.8876, 0.9566, 0.5239], ["O", 0.4935, 0.0716, 0.5219], ["Al", 0.3776, 0.9699, 0.5221], ["Al", 0.8059, 0.0498, 0.7747], ["O", 0.1647, 0.667, 0.978], ["O", 0.0219, 0.0177, 0.5046], ["O", 0.6919, 0.1411, 0.7668]]}, "definitions": "The barrier for holes is the channel's valence edge less the insulator's, and that for electrons is the insulator's conduction edge less the channel's. By our own rule, the glass's valence edge passes over one filled level for every 20 anions, which in oxides usually puts it 0.2 to 0.7 eV under the highest, and with nitrogen can put it further. Its conduction edge passes over up to as many empty levels that are spread over fewer than ten atoms.", "run_times": ["r²SCAN and HSE06 on the channel's crystal in our DFT code (8 atoms): 28 s on 16 vCPUs (AMD EPYC).", "melt, quench and vibrations of the glass with PET-MAD, 6 runs (120 atoms): 1,662 to 2,682 s each on 4 vCPUs (AMD EPYC).", "r²SCAN relaxation of the glass in our DFT code, 6 runs (120 atoms): 97 to 299 s each on 16 vCPUs (AMD EPYC, Intel Xeon).", "levels of the glass in our DFT code, once with HSE06 and twice with dielectric-dependent PBE0, 6 runs (120 atoms): 149 to 371 s each on 16 vCPUs (AMD EPYC, Intel Xeon).", "melt and quench of the insulator on the channel with PET-MAD, 10 runs (266 atoms): 840 to 1,699 s each on 16 vCPUs (AMD EPYC, Intel Xeon).", "r²SCAN relaxation of the stack in our DFT code, 10 runs (266 atoms): 179 to 318 s each on 16 vCPUs (AMD EPYC, Intel Xeon)."]}